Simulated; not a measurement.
{"formula": "C6N3S2F8", "space_group": "P-1", "property": "Bader charges", "method": {"name": "r²SCAN+rVV10, with Bader's analysis of the density", "program": "our DFT code", "known_error": "In our tests on over 100 crystals, our DFT code's and VASP's mean charges of an element differed by 0.01 e in the median, and by about 0.3 e at most, in perchlorates, where our DFT code's match a calculation with all the electrons."}, "notes": ["Sites are numbered by element in the order of the structure's list, and are given only where an element's atoms differ by 0.05 e or more.", "A Bader charge is not an oxidation state: in a salt it's usually smaller, and in an alloy it also counts how the atoms share the space.", "Our own script averages the atoms' charges, and gives any maximum of the density on a bond between two like atoms of a non-metal or metalloid to those atoms."], "caution": "The crystal's structure or ground state is in some doubt; see the notes after the results.", "structure": {"cell": {"a": 5.704, "b": 7.995, "c": 11.453, "alpha": 111.59, "beta": 99.37, "gamma": 91.15}, "sites": [["C", "2i", 0.0542, 0.1297, 0.2114], ["C", "2i", 0.1784, 0.2577, 0.4464], ["C", "2i", 0.219, 0.1094, 0.3187], ["C", "2i", 0.2945, 0.3956, 0.6972], ["C", "2i", 0.3282, 0.2467, 0.5688], ["C", "2i", 0.4262, 0.3566, 0.8098], ["N", "2i", 0.0778, 0.8468, 0.8672], ["N", "2i", 0.3017, 0.2727, 0.8634], ["N", "2i", 0.3435, 0.5909, 0.1525], ["S", "2i", 0.214, 0.6555, 0.0403], ["S", "2i", 0.4609, 0.2278, 0.978], ["F", "2i", 0.0552, 0.7617, 0.5512], ["F", "2i", 0.0601, 0.4003, 0.7008], ["F", "2i", 0.1742, 0.9453, 0.3209], ["F", "2i", 0.2312, 0.4192, 0.4413], ["F", "2i", 0.2692, 0.0853, 0.5735], ["F", "2i", 0.3792, 0.5566, 0.7005], ["F", "2i", 0.4452, 0.1263, 0.3024], ["F", "2i", 0.4403, 0.7424, 0.4399]], "relaxed_in": "r²SCAN+rVV10", "starting_structure": "a measured one from the Crystallography Open Database"}, "values": {"mean_charges_e": {"C": 1.26, "N": -1.26, "S": 0.72, "F": -0.65}, "charges_of_unlike_sites_e": {"C1": 1.03, "C2": 1.31, "C3": 1.42, "C4": 1.3, "C5": 1.29, "C6": 1.23, "N1": -1.19, "N2": -1.31, "N3": -1.3}, "mean_basin_volumes_Å3": {"C": 5.2, "N": 17.2, "S": 22.2, "F": 13.8}}, "ground_state": {"method": "r²SCAN+rVV10", "program": "our DFT code", "energy_above_hull_meV_per_atom": 307, "magnetic_order": "none"}, "notes_on_the_results": {"notes": ["The remaining notes are on the crystal's structure and ground state.", "Its volume ends 7% smaller than in the measured structure from which it began. The calculation leaves out thermal and zero-point expansion.", "In our tests on crystals of molecules, so narrow a gap in r²SCAN+rVV10 was typically 25 to 40% narrower than HSE06's, which may itself be too narrow."]}, "run_times": {"this_property": ["Our DFT code, r²SCAN+rVV10 single point with Bader charges (38 atoms, 84 k-points): 65 s on 16 vCPUs (Intel Xeon)."]}}